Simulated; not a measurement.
{"formula": "SrCaSn", "space_group": "P4/nmm", "property": "electric field gradients and quadrupole couplings", "method": {"name": "r²SCAN", "program": "dft", "known_error": "In our tests on 74 crystals, 83 quadrupole couplings of various elements lay typically 10% from the measured ones, and within 25% four times in five, though small ones can be far off."}, "notes": ["The gradients are for atoms at rest. Vzz is the tensor's principal value of largest size. A coupling is the size of eQVzz/h, for the isotope's tabulated quadrupole moment Q (Stone, IAEA, INDC(NDS)-0833, 2021).", "Spin–orbit coupling is left out, which can move the gradients at and beside Sn. In our tests it moved some heavy elements' by next to nothing, and Bi's in Bi₂Se₃ by over half.", "The remaining notes are on the crystal's structure and ground state.", "With spin–orbit coupling a gap in r²SCAN is usually too narrow, so it needn't be nearer the real one than the gap without."], "caution": "The crystal's structure or ground state is in some doubt; see the notes after the results.", "structure": {"origin_choice": 2, "cell": {"a": 5.117, "c": 8.274}, "sites": [["Sr", "2c", 0.25, 0.25, 0.3596], ["Ca", "2a", 0.75, 0.25, 0], ["Sn", "2c", 0.25, 0.25, 0.7647]], "relaxed_in": "r²SCAN", "starting_structure": "a calculated one from the Alexandria database"}, "values": {"sites": {"Sr": {"Vzz_1e21_V_per_m2": 1.33, "asymmetry": 0.0, "isotope": "87Sr", "quadrupole_coupling_size_MHz": 9.79, "highest_NQR_line_MHz": 1.63}, "Ca": {"Vzz_1e21_V_per_m2": 0.057, "asymmetry": 0.0, "Vzz_axis": "along c", "isotope": "43Ca", "quadrupole_coupling_size_MHz": 0.056, "highest_NQR_line_MHz": 0.012}, "Sn": {"Vzz_1e21_V_per_m2": 2.57, "asymmetry": 0.0}}}, "ground_state": {"method": "r²SCAN", "program": "dft", "energy_above_hull_meV_per_atom": 55, "magnetic_order": "none"}, "notes_on_the_results": {"notes": ["The remaining notes are on the crystal's structure and ground state.", "The crystal lies 55 meV per atom above another structure of this formula, a measured one (COD 1528699) in space group Pnma.", "In r²SCAN, a gap as narrow as this crystal's is often half the real one, or less."]}, "run_times": {"this_property": ["r²SCAN single point with electric field gradients (6 atoms, 192 k-points): 10 s on 4 vCPUs (Intel Xeon)."]}}